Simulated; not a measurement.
{"series": "H that takes the H off one passivated site (at H104, a dangling bond on Si, backed by three Si) in a stack of HfO₂/SiO₂ on Si(001), by that H", "what_changes": "that H", "about": "These values are gathered from the members' own records, and the series may have further members that aren't given here. A pair of members is compared in the methods that have both. The methods disagree on it if two put it in opposite orders, each by more than any stated margin, and it's otherwise too close to tell if one is within that margin. Signs are counted likewise. A percentage is null where the mean size is within the margin. Agreement between methods doesn't show that they're right.", "quantities": [{"quantity": "the barrier from the start, in eV", "methods_and_checks": ["Plane-wave PAW DFT, with waves that fade out about a cutoff of 510 eV and end at 561, the one k-point (¼, ¼, ¼) and 0.01 eV of Gaussian smearing. A learned potential proposed each route, and r²SCAN and HSE06 each relaxed its ends and its elastic band, unless a member's note says otherwise. The other hybrids are single points on HSE06's path, and the other functionals on r²SCAN's. Each member has its own lowest route, so the partner atoms can differ, as well as what the series changes. A route has a start and an end. Each is this route's own local minimum, with the reactants or the products side by side, and their lowest form can lie well under it. A site alone was relaxed once from the clean stack's structure, with no search for lower forms. Against 10 measured activation energies of H₂'s reaction with dangling bonds and of the H's loss, with zero-point terms, HSE06 was 0.35 eV off on average (16% of their size). That missed our marks, but beat predicting no change between like cases. The others' mean misses were: HISS 0.36 eV (17%), r²SCAN 0.39 eV (18%). At the Si and Ge of a channel, its barriers counted from H₂ in the gas were on average 0.33 eV too low (21%), and its energies to free an H atom 0.48 eV too high (18%). Some of the measured barriers count from H₂ dissolved in the oxide, which could move that first error by 0.1 eV (6%) either way. Those are all in Si, SiGe, SiC or SiO₂, and no other material's, passivant's or step's energy was checked. For HfO₂/SiO₂ on Si(001), the HSE06 barrier for holes from Si into amorphous SiO₂, as a mean over its interfaces, is 0.61 eV (14%) under the median of 4 laboratories' measurements. For HfO₂/SiO₂ on Si(001), the HSE06 barrier for holes from amorphous HfO₂ into amorphous SiO₂, as a mean over its interfaces, is 0.54 eV (53%) under the median of 2 laboratories' measurements. For HfO₂/SiO₂ on Si(001), the HSE06 barrier for electrons from the valence edge of Si into amorphous SiO₂, as a mean over its interfaces, is 0.63 eV (15%) under the median of 2 laboratories' measurements. "], "members": [{"member": "H in a bond of the channel, with the charge +1", "note": "The step is Si–H + H in a bond of the channel → bare Si + H₂, in a cell of charge +1.", "HSE06": 0.86, "HISS": 1.0, "r²SCAN": 0.86}, {"member": "a proton on an anion", "note": "The step is Si–H + H on an anion → bare Si + H₂, in a cell of charge +1. In r²SCAN another route's start, with the reactants placed otherwise, lies 0.27 eV under this one's, so the barrier from there is that much higher. In r²SCAN another route's end, with the products placed otherwise, lies 0.19 eV under this one's, so the barrier from there is that much higher.", "HSE06": 1.17, "HISS": 1.32, "r²SCAN": 1.01}], "agreement": {"margin": 0.05, "all methods": {"on_each_member's_sign": {"agree": 2, "disagree": 0}, "on_each_pair's_order": {"agree": 1, "disagree": 0}}, "HISS against HSE06": {"on_each_member's_sign": {"agree": 2, "disagree": 0}, "on_each_pair's_order": {"agree": 1, "disagree": 0}, "mean_difference": 0.145, "mean_absolute_difference_as_percent_of_the_mean_size": 14.3, "mean_absolute_difference_in_changes_between_members_as_percent_of_their_mean_size": 3.2}, "r²SCAN against HSE06": {"on_each_member's_sign": {"agree": 2, "disagree": 0}, "on_each_pair's_order": {"agree": 1, "disagree": 0}, "mean_difference": -0.08, "mean_absolute_difference_as_percent_of_the_mean_size": 7.9, "mean_absolute_difference_in_changes_between_members_as_percent_of_their_mean_size": 51.6}}}, {"quantity": "the reverse barrier, in eV", "methods_and_checks": ["Plane-wave PAW DFT, with waves that fade out about a cutoff of 510 eV and end at 561, the one k-point (¼, ¼, ¼) and 0.01 eV of Gaussian smearing. A learned potential proposed each route, and r²SCAN and HSE06 each relaxed its ends and its elastic band, unless a member's note says otherwise. The other hybrids are single points on HSE06's path, and the other functionals on r²SCAN's. Each member has its own lowest route, so the partner atoms can differ, as well as what the series changes. A route has a start and an end. Each is this route's own local minimum, with the reactants or the products side by side, and their lowest form can lie well under it. A site alone was relaxed once from the clean stack's structure, with no search for lower forms. Against 10 measured activation energies of H₂'s reaction with dangling bonds and of the H's loss, with zero-point terms, HSE06 was 0.35 eV off on average (16% of their size). That missed our marks, but beat predicting no change between like cases. The others' mean misses were: HISS 0.36 eV (17%), r²SCAN 0.39 eV (18%). At the Si and Ge of a channel, its barriers counted from H₂ in the gas were on average 0.33 eV too low (21%), and its energies to free an H atom 0.48 eV too high (18%). Some of the measured barriers count from H₂ dissolved in the oxide, which could move that first error by 0.1 eV (6%) either way. Those are all in Si, SiGe, SiC or SiO₂, and no other material's, passivant's or step's energy was checked. For HfO₂/SiO₂ on Si(001), the HSE06 barrier for holes from Si into amorphous SiO₂, as a mean over its interfaces, is 0.61 eV (14%) under the median of 4 laboratories' measurements. For HfO₂/SiO₂ on Si(001), the HSE06 barrier for holes from amorphous HfO₂ into amorphous SiO₂, as a mean over its interfaces, is 0.54 eV (53%) under the median of 2 laboratories' measurements. For HfO₂/SiO₂ on Si(001), the HSE06 barrier for electrons from the valence edge of Si into amorphous SiO₂, as a mean over its interfaces, is 0.63 eV (15%) under the median of 2 laboratories' measurements. "], "members": [{"member": "H in a bond of the channel, with the charge +1", "note": "The step is Si–H + H in a bond of the channel → bare Si + H₂, in a cell of charge +1.", "HSE06": 0.46, "HISS": 0.51, "r²SCAN": 0.54}, {"member": "a proton on an anion", "note": "The step is Si–H + H on an anion → bare Si + H₂, in a cell of charge +1. In r²SCAN another route's start, with the reactants placed otherwise, lies 0.27 eV under this one's, so the barrier from there is that much higher. In r²SCAN another route's end, with the products placed otherwise, lies 0.19 eV under this one's, so the barrier from there is that much higher.", "HSE06": 0.79, "HISS": 0.88, "r²SCAN": 0.84}], "agreement": {"margin": 0.05, "all methods": {"on_each_member's_sign": {"agree": 2, "disagree": 0}, "on_each_pair's_order": {"agree": 1, "disagree": 0}}, "HISS against HSE06": {"on_each_member's_sign": {"agree": 2, "disagree": 0}, "on_each_pair's_order": {"agree": 1, "disagree": 0}, "mean_difference": 0.07, "mean_absolute_difference_as_percent_of_the_mean_size": 11.2, "mean_absolute_difference_in_changes_between_members_as_percent_of_their_mean_size": 12.1}, "r²SCAN against HSE06": {"on_each_member's_sign": {"agree": 2, "disagree": 0}, "on_each_pair's_order": {"agree": 1, "disagree": 0}, "mean_difference": 0.065, "mean_absolute_difference_as_percent_of_the_mean_size": 10.4, "mean_absolute_difference_in_changes_between_members_as_percent_of_their_mean_size": 9.1}}}, {"quantity": "the reaction energy, in eV", "methods_and_checks": ["Plane-wave PAW DFT, with waves that fade out about a cutoff of 510 eV and end at 561, the one k-point (¼, ¼, ¼) and 0.01 eV of Gaussian smearing. A learned potential proposed each route, and r²SCAN and HSE06 each relaxed its ends and its elastic band, unless a member's note says otherwise. The other hybrids are single points on HSE06's path, and the other functionals on r²SCAN's. Each member has its own lowest route, so the partner atoms can differ, as well as what the series changes. A route has a start and an end. Each is this route's own local minimum, with the reactants or the products side by side, and their lowest form can lie well under it. A site alone was relaxed once from the clean stack's structure, with no search for lower forms. Against 10 measured activation energies of H₂'s reaction with dangling bonds and of the H's loss, with zero-point terms, HSE06 was 0.35 eV off on average (16% of their size). That missed our marks, but beat predicting no change between like cases. The others' mean misses were: HISS 0.36 eV (17%), r²SCAN 0.39 eV (18%). At the Si and Ge of a channel, its barriers counted from H₂ in the gas were on average 0.33 eV too low (21%), and its energies to free an H atom 0.48 eV too high (18%). Some of the measured barriers count from H₂ dissolved in the oxide, which could move that first error by 0.1 eV (6%) either way. Those are all in Si, SiGe, SiC or SiO₂, and no other material's, passivant's or step's energy was checked. For HfO₂/SiO₂ on Si(001), the HSE06 barrier for holes from Si into amorphous SiO₂, as a mean over its interfaces, is 0.61 eV (14%) under the median of 4 laboratories' measurements. For HfO₂/SiO₂ on Si(001), the HSE06 barrier for holes from amorphous HfO₂ into amorphous SiO₂, as a mean over its interfaces, is 0.54 eV (53%) under the median of 2 laboratories' measurements. For HfO₂/SiO₂ on Si(001), the HSE06 barrier for electrons from the valence edge of Si into amorphous SiO₂, as a mean over its interfaces, is 0.63 eV (15%) under the median of 2 laboratories' measurements. "], "members": [{"member": "H in a bond of the channel, with the charge +1", "note": "The step is Si–H + H in a bond of the channel → bare Si + H₂, in a cell of charge +1.", "HSE06": 0.4, "HISS": 0.49, "r²SCAN": 0.32}, {"member": "a proton on an anion", "note": "The step is Si–H + H on an anion → bare Si + H₂, in a cell of charge +1. In r²SCAN another route's start, with the reactants placed otherwise, lies 0.27 eV under this one's, so the barrier from there is that much higher. In r²SCAN another route's end, with the products placed otherwise, lies 0.19 eV under this one's, so the barrier from there is that much higher.", "HSE06": 0.37, "HISS": 0.44, "r²SCAN": 0.17}], "agreement": {"margin": 0.05, "all methods": {"on_each_member's_sign": {"agree": 2, "disagree": 0}, "on_each_pair's_order": {"agree": 0, "disagree": 0, "too_close_to_tell": 1}}, "HISS against HSE06": {"on_each_member's_sign": {"agree": 2, "disagree": 0}, "on_each_pair's_order": {"agree": 0, "disagree": 0, "too_close_to_tell": 1}, "mean_difference": 0.08, "mean_absolute_difference_as_percent_of_the_mean_size": 20.8, "mean_absolute_difference_in_changes_between_members_as_percent_of_their_mean_size": null}, "r²SCAN against HSE06": {"on_each_member's_sign": {"agree": 2, "disagree": 0}, "on_each_pair's_order": {"agree": 0, "disagree": 0, "too_close_to_tell": 1}, "mean_difference": -0.14, "mean_absolute_difference_as_percent_of_the_mean_size": 36.4, "mean_absolute_difference_in_changes_between_members_as_percent_of_their_mean_size": null}}}]}